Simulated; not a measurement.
{"formula": "NbCr2P", "space_group": "Cmcm", "property": "Bader charges", "method": {"name": "r²SCAN, with Bader's analysis of the density", "program": "our DFT code", "known_error": "In our tests on over 100 crystals, our DFT code's and VASP's mean charges of an element differed by 0.01 e in the median, and by about 0.3 e at most, in perchlorates, where our DFT code's match a calculation with all the electrons."}, "notes": ["A Bader charge is not an oxidation state: in a salt it's usually smaller, and in an alloy it also counts how the atoms share the space.", "Our own script averages the atoms' charges, and gives any maximum of the density on a bond between two like atoms of a non-metal or metalloid to those atoms.", "Electrons between the atoms, as in an electride, count as an atom's unless the density has a maximum there.", "The remaining notes are on the crystal's structure and ground state.", "r²SCAN puts the magnetic metals Cr, Fe and Co too low in energy beside many of their compounds, so one that has been made can seem unstable, most of all where that element is among its competing phases.", "r²SCAN can give a metal moments that are too large, or that the real one lacks, and can choose the wrong order."], "structure": {"cell": {"a": 3.525, "b": 9.002, "c": 6.99}, "sites": [["Nb", "4c", 0, 0.0539, 0.25], ["Cr", "8f", 0, 0.3585, 0.0557], ["P", "4c", 0, 0.7643, 0.25]], "relaxed_in": "r²SCAN", "starting_structure": "a calculated one from the Alexandria database"}, "values": {"mean_charges_e": {"Nb": 0.88, "Cr": 0.39, "P": -1.66}, "mean_basin_volumes_Å3": {"Nb": 15.1, "Cr": 11.9, "P": 16.6}}, "ground_state": {"method": "r²SCAN", "program": "our DFT code", "energy_above_hull_meV_per_atom": 162, "magnetic_order": "antiferromagnetic"}, "run_times": {"this_property": ["Our DFT code, r²SCAN single point with Bader charges (8 atoms, 800 k-points, spin-polarised): 39 s on 16 vCPUs (AMD EPYC)."]}}